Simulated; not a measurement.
{"material": "amorphous Sn₁₃Se₈₇", "family": "infrared chalcogenide glasses", "design": {"base": "Se", "second": "Sn", "second_percent": 13, "third": null, "third_percent": 0, "fourth": null, "fourth_percent": 0}, "nominal_atomic_percent": {"Se": 87.0, "Sn": 13.0}, "method": "One cell of this glass, which learned potentials quenched from the melt and DFT then relaxed. One cell's values scatter about the glass's. The melts were cooled under a load, which was chosen to bring six trial glasses near their measured densities. So fast a quench leaves more disorder than a real glass has, and the composition may really crystallise or unmix. VASP then calculated the cells in r²SCAN+rVV10 at one k-point, without spin. A cell counts as relaxed if no force is over 0.15 eV/Å. A learned potential proposes how the ions follow a strain or a field, and directions in which it slides are pinned. That can leave one cell's modulus a fifth too high. The moduli are Voigt's averages, an upper bound. Neighbours are counted within 0.4 Å of the sum of their covalent radii but not across four-membered rings, and their means are over the atoms. The mean bond length averages each kind of bond's median. The formation energy is from the elements' crystals and molecules, whose runs had their own cutoff and k-meshes, with no correction. The electrons' responses are plain r²SCAN's. The spectrum is of independent electrons on a finer mesh, with the empty bands raised by HSE06's shift. Tauc's line is fitted where α is 100,000 to 400,000 per cm. The index is at 1550 nm, from that spectrum alone. The index leaves out the defects' absorption, below the Tauc gap or under 0.25 eV in r²SCAN. A nearly gapless cell's index can be a fifth from the others'.", "check_against_measurements": {"summary": "Against measurements on chalcogenide films and glasses, this method's mean error, and its root-mean-square error in a change, were: density 3% low and 4% (32 cases, and 1 with no value); Young's modulus 14% low and 20% (32 cases); index 7% high and 11% (18 cases); dielectric constant κ 4% high and 24% (8 cases, and 2 with no value); Tauc gap 22% low and 29% (27 cases). Over amorphous materials of all sorts, they were 1% high and 2% for 50 bond lengths, and 1% high and 13% for 53 coordination numbers. Between like materials the Tauc gap did no better than predicting no change. There were too few cases to judge dielectric constant κ. No formation energy or thermal conductivity was compared.", "properties": {"density": {"bar": "met", "least_change_taken_as_resolved": "10%"}, "Young's modulus": {"bar": "missed, with an error in a change of 20%, against a bar of 13% and 44% for predicting no change", "least_change_taken_as_resolved": "22%"}, "refractive index": {"bar": "missed, with an error in a change of 11%, against a bar of 3.5% and 22% for predicting no change", "least_change_taken_as_resolved": "13%"}, "mean bond length": {"bar": "missed, with an error in a change of 2.7% among films, against a bar of 2% and 22% for predicting no change", "least_change_taken_as_resolved": "4%"}, "mean coordination number": {"bar": "missed, with an error in a change of 13% (15% among films), against a bar of 10% and 69% for predicting no change", "least_change_taken_as_resolved": "17%"}}, "failed": {"Tauc gap, between like materials": "an error in a change of 29%, against a bar of 9% and 24% for predicting no change"}}, "atoms_in_the_cell": {"Se": 87, "Sn": 13}, "density_g_per_cm3": 4.435, "youngs_modulus_gpa": 12.984, "mean_coordination": 2.28, "mean_bond_length_angstrom": 2.456, "formation_energy_ev_per_atom": -0.057, "static_dielectric_constant": 9.707, "refractive_index": 2.687, "tauc_gap_ev": 1.421, "bulk_modulus_gpa": 11.831, "shear_modulus_gpa": 4.929, "electronic_dielectric_constant": 7.031, "hse06_gap_between_levels_at_gamma_ev": 1.323, "failures": [], "structure_from_the_learned_potential": {"cubic_cell_side_angstrom": 14.531, "positions_angstrom": {"Se": [[11.502, 0.371, 6.251], [2.609, 8.76, 9.272], [8.614, 5.524, 10.485], [8.597, 13.281, 11.528], [0.218, 10.275, 3.031], [7.076, 8.754, 1.572], [5.602, 13.658, 14.336], [2.585, 4.998, 0.33], [8.037, 0.812, 10.723], [10.277, 7.343, 12.813], [8.611, 8.936, 12.465], [14.267, 4.86, 4.853], [2.949, 1.496, 13.218], [4.692, 5.522, 7.642], [8.055, 4.214, 8.613], [2.195, 12.6, 12.143], [2.414, 2.883, 6.569], [5.834, 13.39, 7.85], [12.918, 1.691, 9.689], [12.391, 8.233, 12.394], [12.209, 6.083, 9.478], [14.464, 6.905, 9.29], [13.011, 13.563, 0.076], [12.294, 7.089, 3.586], [9.156, 3.405, 1.331], [12.278, 13.173, 7.638], [12.372, 1.975, 13.703], [9.128, 3.037, 5.158], [4.791, 1.777, 11.816], [6.823, 2.773, 4.993], [10.867, 13.661, 12.121], [1.943, 13.617, 1.124], [5.518, 5.317, 12.462], [14.334, 12.683, 6.583], [3.896, 12.233, 10.478], [12.37, 9.044, 6.126], [8.797, 7.452, 7.319], [1.001, 13.967, 3.263], [9.645, 11.467, 8.286], [4.836, 8.912, 12.093], [5.427, 11.194, 11.864], [1.495, 0.256, 11.846], [14.374, 2.809, 14.479], [4.149, 0.373, 3.574], [5.654, 2.899, 0.643], [1.106, 10.434, 8.362], [1.125, 4.897, 9.269], [5.593, 1.193, 8.113], [6.909, 12.915, 5.799], [4.353, 10.555, 2.886], [11.218, 3.86, 12.817], [10.045, 2.918, 8.764], [12.095, 1.914, 3.158], [8.254, 6.646, 5.168], [7.735, 4.539, 12.411], [7.957, 8.643, 10.123], [13.694, 11.459, 11.219], [4.328, 8.613, 14.343], [5.593, 9.382, 6.365], [8.264, 14.43, 2.909], [10.001, 4.304, 3.312], [11.529, 11.361, 12.051], [8.908, 11.901, 0.339], [0.768, 1.346, 6.015], [11.651, 10.3, 0.957], [12.258, 5.75, 1.591], [7.054, 4.478, 1.629], [4.556, 3.893, 10.859], [7.601, 10.762, 9.267], [1.853, 7.779, 5.351], [11.437, 12.493, 3.699], [12.426, 4.431, 6.199], [13.515, 10.102, 9.214], [9.149, 0.78, 8.611], [3.354, 1.771, 8.444], [9.34, 14.166, 0.856], [1.331, 6.651, 13.785], [6.587, 11.792, 0.793], [1.842, 4.571, 2.498], [13.18, 8.818, 0.035], [0.386, 12.187, 0.135], [8.939, 10.166, 4.186], [2.813, 11.967, 6.116], [4.83, 6.308, 3.55], [2.019, 8.731, 0.156], [8.74, 7.137, 1.569], [0.776, 4.227, 11.526]], "Sn": [[3.686, 7.835, 7.108], [13.068, 14.198, 2.587], [6.32, 8.396, 4.082], [6.02, 0.651, 1.85], [10.513, 8.681, 2.641], [9.909, 9.657, 6.507], [13.12, 2.161, 7.178], [12.837, 3.998, 10.849], [13.226, 11.123, 4.873], [4.718, 12.596, 4.502], [13.813, 3.789, 2.388], [2.313, 10.081, 4.438], [6.01, 5.172, 5.479]]}}, "structure_relaxed_by_dft": {"cubic_cell_side_angstrom": 14.66, "positions_angstrom": {"Se": [[11.819, 0.474, 6.274], [2.675, 8.74, 9.13], [8.686, 5.586, 10.586], [9.512, 12.805, 11.122], [0.251, 10.223, 3.05], [6.841, 8.649, 1.775], [5.546, 13.538, 14.342], [2.654, 5.316, 0.388], [8.169, 14.645, 10.848], [10.358, 7.455, 12.934], [8.978, 9.292, 12.469], [14.379, 5.038, 4.817], [3.01, 1.524, 13.554], [4.837, 5.635, 7.946], [7.882, 4.196, 8.869], [1.949, 12.852, 12.401], [2.508, 2.947, 6.745], [5.632, 13.495, 7.926], [12.898, 1.816, 9.797], [12.565, 8.015, 12.493], [12.35, 6.1, 9.581], [14.655, 6.779, 9.289], [12.864, 13.897, 0.284], [12.32, 7.23, 3.375], [9.303, 3.31, 1.516], [12.487, 13.407, 7.719], [12.374, 2.065, 13.91], [9.485, 3.119, 5.364], [4.726, 1.884, 11.988], [7.209, 2.661, 5.612], [11.607, 13.75, 11.799], [1.696, 13.707, 1.335], [5.641, 5.457, 12.723], [14.492, 12.765, 6.648], [3.352, 12.431, 10.49], [12.479, 9.083, 5.916], [8.998, 7.623, 7.51], [0.772, 13.952, 3.51], [9.84, 11.56, 8.202], [4.818, 9.268, 11.905], [5.266, 11.543, 11.469], [1.379, 0.445, 12.246], [14.408, 2.85, 0.052], [4.03, 0.42, 3.486], [5.822, 2.768, 0.444], [1.063, 10.245, 8.135], [1.12, 4.737, 9.503], [5.505, 1.191, 8.343], [6.786, 13.173, 5.905], [4.399, 10.819, 2.787], [11.279, 4.009, 13.016], [9.779, 2.721, 8.9], [12.152, 2.085, 3.277], [8.516, 6.572, 5.427], [7.834, 4.663, 12.574], [8.175, 8.808, 10.221], [14.311, 11.292, 10.854], [4.495, 9.062, 14.195], [5.694, 9.405, 6.34], [7.977, 14.639, 3.028], [9.862, 4.472, 3.453], [12.524, 11.633, 12.281], [9.14, 12.427, 0.272], [0.772, 1.501, 6.165], [11.474, 10.307, 0.665], [12.362, 5.835, 1.406], [7.04, 4.073, 1.914], [4.498, 4.063, 11.179], [7.792, 10.857, 9.184], [2.066, 7.802, 5.154], [11.507, 12.572, 3.805], [12.647, 4.671, 6.34], [13.62, 9.812, 9.034], [8.802, 0.641, 8.644], [3.293, 1.842, 8.684], [9.335, 0.01, 1.128], [1.448, 6.993, 13.984], [6.905, 11.877, 0.656], [1.806, 4.719, 2.501], [13.229, 8.945, 14.648], [0.062, 12.425, 0.309], [8.917, 10.113, 4.138], [2.864, 12.034, 6.082], [5.118, 5.986, 3.925], [2.218, 9.113, 0.095], [8.581, 7.129, 1.448], [0.677, 4.257, 11.805]], "Sn": [[3.789, 7.804, 7.01], [13.017, 14.437, 2.789], [6.577, 8.137, 4.302], [5.848, 0.504, 1.67], [10.42, 8.682, 2.434], [10.067, 9.734, 6.412], [13.284, 2.369, 7.309], [12.902, 4.068, 11.058], [13.41, 11.252, 4.843], [4.686, 12.798, 4.441], [13.872, 3.952, 2.403], [2.433, 10.185, 4.343], [6.329, 5.056, 5.947]]}}, "run_times": ["melt and quench on a learned NEP in LAMMPS, and an anneal on PET-MAD-S 1.6, 6 runs (100 atoms): 993 to 1,337 s each on 4 vCPUs (AMD EPYC, Intel Xeon).", "r²SCAN+rVV10 relaxation in VASP, 6 runs (100 atoms): 305 to 1,516 s each on 16 vCPUs (AMD EPYC, Intel Xeon).", "r²SCAN response to a field in VASP, with no result: 118 s on 16 vCPUs (AMD EPYC).", "r²SCAN+rVV10 elastic constants in VASP, 6 runs (100 atoms): 711 to 1,106 s each on 16 vCPUs (AMD EPYC, Intel Xeon).", "HSE06 levels in VASP, 4 runs (100 atoms): 170 to 297 s each on 16 vCPUs (AMD EPYC, Intel Xeon).", "r²SCAN optical spectrum in VASP, 4 runs (100 atoms): 382 to 785 s each on 16 vCPUs (AMD EPYC).", "r²SCAN response to a field in VASP, 3 runs (100 atoms): 1,708 to 2,607 s each on 16 vCPUs (AMD EPYC).", "r²SCAN+rVV10 force constants in VASP, 3 runs (100 atoms): 370 to 647 s each on 16 vCPUs (AMD EPYC)."]}